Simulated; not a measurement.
{"formula": "RbNa2H3", "space_group": "Immm", "property": "relaxed structure and formation energy", "method": {"name": "r²SCAN", "program": "dft", "known_error": "On compounds other than oxides and halides in our tests, it missed measured formation enthalpies by 0.06 eV per atom and volumes by 1.6% on average. Its competing phases and elements may have used any of our builds. Put on one zero, their energies agreed within 0.13 meV per atom in nine of ten, but about one magnetic run in fifty ended in another state."}, "notes": ["A learned potential took the relaxation's first steps, and DFT finished it. No distortion of lower symmetry was looked for, except any that an order of spins or orbitals brings, so the crystal may be unstable against one.", "The hull is built from a list of measured and predicted phases of these elements, in the same method. Most of those were relaxed by a learned potential and then loosely by DFT, which in a few left the potential's cell as it was.", "The formation energy leaves out zero-point energy, which matters with so much hydrogen.", "A label such as H1 counts that element's sites, in the structure's order.", "The formation energy is relative to bcc Rb, bcc Na and H₂ molecules.", "Our list of phases has no other structure of this formula, so none was compared.", "The gap in r²SCAN is typically 20 to 30% too narrow, by our tests."], "structure": {"cell": {"a": 3.874, "b": 4.756, "c": 11.942}, "sites": [["Rb", "2a", 0, 0, 0], ["Na", "4i", 0, 0, 0.3109], ["H", "2c", 0.5, 0.5, 0], ["H", "4j", 0.5, 0, 0.2051]], "relaxed_in": "r²SCAN", "before_relaxation": {"source": "a calculated one, made by putting other elements into a structure from the Materials Project or the Crystallography Open Database and relaxing it with the learned potential PET-OMat", "space_group": "Immm", "cell": {"a": 3.915, "b": 4.789, "c": 12.055}, "sites": [["Rb", "2a", 0, 0, 0], ["Na", "4i", 0, 0, 0.3114], ["H", "2c", 0.5, 0.5, 0], ["H", "4j", 0.5, 0, 0.2041]]}}, "values": {"formation_energy_eV_per_atom": -0.264, "energy_above_hull_meV_per_atom": 14, "cohesive_energy_eV_per_atom": 1.91, "band_gap_eV": 3.54, "gap_is_direct": false, "least_direct_gap_eV": 3.65, "density_g_per_cm3": 2.03, "volume_Å3_per_atom": 18.34, "magnetic_order": "none", "dimensions_of_bonding": 3, "is_polar": false, "nearest_neighbours_Å": {"Na–H": 2.26, "Rb–H": 3.07}, "neighbours": {"Rb": "8 H (4 at 3.07 and 4 at 3.12 Å) [RbH₈ cube]", "Na": "5 H (1 at 2.26, 2 at 2.31 and 2 at 2.39 Å) [NaH₅ trigonal bipyramid]", "H1": "2 Na at 2.26 Å (180° apart) and 4 Rb at 3.07 Å", "H2": "4 Na (2 at 2.31 and 2 at 2.39 Å) and 2 Rb at 3.12 Å"}, "shortest_distances_of_other_pairs_Å": {"Na–Na": 3.39, "Rb–Na": 3.71, "Rb–Rb": 3.87}, "lowest_mixture_of_other_formulas": [{"formula": "NaH", "space_group": "Fm-3m", "share_of_atoms": 0.667, "formation_energy_eV_per_atom": -0.288, "structure_is_from": "the Materials Project"}, {"formula": "RbH", "space_group": "Fm-3m", "share_of_atoms": 0.333, "formation_energy_eV_per_atom": -0.257, "structure_is_from": "the Materials Project"}], "energy_above_that_mixture_meV_per_atom": 14}, "notes_on_the_results": {"notes": ["Through its 5 H, Na shares edges with 4 Na, and corners with 5 Na (Na–H–Na 114 to 180°). That count leaves out Rb.", "No moments survive from a start with parallel spins.", "The band gap is indirect, from Γ to the zone-boundary point k = (0.5, 0, 0.5). The least direct gap lies at the zone-boundary point k = (0.5, 0, 0.5). Here k is in the reciprocal axes of the conventional cell."]}, "run_times": {"relaxation_and_ground_state": ["r²SCAN single point, 2 runs (6 atoms): 6 s (80 k-points, spin-polarised) and 7 s (320 k-points) on 4 vCPUs (Intel Xeon).", "r²SCAN relaxation (6 atoms, 80 k-points, 5 steps): 7 s on 4 vCPUs (Intel Xeon).", "r²SCAN single point with band energies, 2 runs (6 atoms, 80 k-points): 5 s (bands at 9 k-points) and 8 s (bands at 107 k-points) on 4 vCPUs (Intel Xeon).", "Together these used 2.2 vCPU-minutes."]}}